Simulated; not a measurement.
{"series": "The electrode's outermost N site at interface 1, in a stack of monoclinic HfO₂(001) between TaN(001) electrodes, by what takes it", "what_changes": "what takes it", "about": "These values are gathered from the members' own records, and the series may have further members that aren't given here. A pair of members is compared in the methods that have both. The methods disagree on it if two put it in opposite orders, each by more than any stated margin, and it's otherwise too close to tell if one is within that margin. Signs are counted likewise. A percentage is null where the mean size is within the margin. Agreement between methods doesn't show that they're right.", "quantities": [{"quantity": "the formation energy at the electrode's Fermi level, with atoms from their elements, in eV", "methods_and_checks": ["Plane-wave PAW DFT, with waves that fade out about a cutoff of 510 eV and end at 561, a shifted 2×2×1 k-mesh and 0.2 eV of Gaussian smearing, extrapolated to none. The meta-GGA r²SCAN relaxed all the atoms, and so did the screened hybrid HSE06 for a defect that was put over 3.5 Å into the oxide. The other values, with the meta-GGA LAK's and the GGA PBEsol's, are single points on r²SCAN's structures. Each functional's last run had a search for lower electronic states, and a free spin unless a note says otherwise. A hybrid gives the oxide the widest gap of these, and is the least suited to the metal. Against 10 measured barriers for electrons, in stacks with stoichiometric interfaces, HSE06 was 1.34 eV off on average (42% of their size), mostly too low. That failed our check, as it did no better between like cases than predicting no change. Against 8 measured barriers for electrons, in stacks with oxidised interfaces, HSE06 was 0.80 eV off on average (25% of their size), mostly too low. That failed our check, as it did no better between like cases than predicting no change. A defect's shift of the barrier had the measured sign in 9 of 9 cases in HSE06, as a median over sites, though 7 of those medians were under 0.1 eV. No formation energy or size of a shift was checked. The cell is neutral, so any charge on the defect comes from the electrodes, whose Fermi level sets it. Every value is for this cell's 7.5 × 10¹³ defects per cm², with no correction to a lone defect. Inside the oxide that density favours smaller charges, lowers a positive defect's levels and raises a negative one's. No value has vibrations or temperature. The electrode has drawn O outwards, so that the oxide's outer layers are rebuilt and have O vacancies of their own. The site lies in the electrode's outer plane at interface 1, where N107 had five Ta."], "members": [{"member": "O", "note": "The clean oxide has filled states of its own in its gap, 0.5 eV under the Fermi level in r²SCAN.", "HSE06": -1.25, "LAK": -1.46, "r²SCAN": -1.4, "PBEsol": -1.25}, {"member": "a vacancy", "note": "The barrier's shift is this form's, and not the defect's in general. In r²SCAN another form, in which no atom has left its site, is 0.17 eV higher, and at this cell's density shifts it by +0.00 eV instead of +0.26. The clean oxide has filled states of its own in its gap, 0.5 eV under the Fermi level in r²SCAN.", "HSE06": 2.6, "LAK": 2.34, "r²SCAN": 2.8, "PBEsol": 3.06}], "agreement": {"margin": 0.05, "all methods": {"on_each_member's_sign": {"agree": 2, "disagree": 0}, "on_each_pair's_order": {"agree": 1, "disagree": 0}}, "LAK against HSE06": {"on_each_member's_sign": {"agree": 2, "disagree": 0}, "on_each_pair's_order": {"agree": 1, "disagree": 0}, "mean_difference": -0.235, "mean_absolute_difference_as_percent_of_the_mean_size": 12.2, "mean_absolute_difference_in_changes_between_members_as_percent_of_their_mean_size": 1.3}, "r²SCAN against HSE06": {"on_each_member's_sign": {"agree": 2, "disagree": 0}, "on_each_pair's_order": {"agree": 1, "disagree": 0}, "mean_difference": 0.025, "mean_absolute_difference_as_percent_of_the_mean_size": 9.1, "mean_absolute_difference_in_changes_between_members_as_percent_of_their_mean_size": 9.1}, "PBEsol against HSE06": {"on_each_member's_sign": {"agree": 2, "disagree": 0}, "on_each_pair's_order": {"agree": 1, "disagree": 0}, "mean_difference": 0.23, "mean_absolute_difference_as_percent_of_the_mean_size": 11.9, "mean_absolute_difference_in_changes_between_members_as_percent_of_their_mean_size": 11.9}}}, {"quantity": "the shift of the electron barrier at the nearer interface, in eV", "methods_and_checks": ["Plane-wave PAW DFT, with waves that fade out about a cutoff of 510 eV and end at 561, a shifted 2×2×1 k-mesh and 0.2 eV of Gaussian smearing, extrapolated to none. The meta-GGA r²SCAN relaxed all the atoms, and so did the screened hybrid HSE06 for a defect that was put over 3.5 Å into the oxide. The other values, with the meta-GGA LAK's and the GGA PBEsol's, are single points on r²SCAN's structures. Each functional's last run had a search for lower electronic states, and a free spin unless a note says otherwise. A hybrid gives the oxide the widest gap of these, and is the least suited to the metal. Against 10 measured barriers for electrons, in stacks with stoichiometric interfaces, HSE06 was 1.34 eV off on average (42% of their size), mostly too low. That failed our check, as it did no better between like cases than predicting no change. Against 8 measured barriers for electrons, in stacks with oxidised interfaces, HSE06 was 0.80 eV off on average (25% of their size), mostly too low. That failed our check, as it did no better between like cases than predicting no change. A defect's shift of the barrier had the measured sign in 9 of 9 cases in HSE06, as a median over sites, though 7 of those medians were under 0.1 eV. No formation energy or size of a shift was checked. The cell is neutral, so any charge on the defect comes from the electrodes, whose Fermi level sets it. Every value is for this cell's 7.5 × 10¹³ defects per cm², with no correction to a lone defect. Inside the oxide that density favours smaller charges, lowers a positive defect's levels and raises a negative one's. No value has vibrations or temperature. The electrode has drawn O outwards, so that the oxide's outer layers are rebuilt and have O vacancies of their own. The site lies in the electrode's outer plane at interface 1, where N107 had five Ta."], "members": [{"member": "O", "note": "The clean oxide has filled states of its own in its gap, 0.5 eV under the Fermi level in r²SCAN.", "HSE06": -0.05, "LAK": -0.03, "r²SCAN": -0.04, "PBEsol": -0.03}, {"member": "a vacancy", "note": "The barrier's shift is this form's, and not the defect's in general. In r²SCAN another form, in which no atom has left its site, is 0.17 eV higher, and at this cell's density shifts it by +0.00 eV instead of +0.26. The clean oxide has filled states of its own in its gap, 0.5 eV under the Fermi level in r²SCAN.", "HSE06": 0.29, "LAK": 0.29, "r²SCAN": 0.26, "PBEsol": 0.21}], "agreement": {"margin": 0.02, "all methods": {"on_each_member's_sign": {"agree": 2, "disagree": 0}, "on_each_pair's_order": {"agree": 1, "disagree": 0}}, "LAK against HSE06": {"on_each_member's_sign": {"agree": 2, "disagree": 0}, "on_each_pair's_order": {"agree": 1, "disagree": 0}, "mean_difference": 0.01, "mean_absolute_difference_as_percent_of_the_mean_size": 5.9, "mean_absolute_difference_in_changes_between_members_as_percent_of_their_mean_size": 5.9}, "r²SCAN against HSE06": {"on_each_member's_sign": {"agree": 2, "disagree": 0}, "on_each_pair's_order": {"agree": 1, "disagree": 0}, "mean_difference": -0.01, "mean_absolute_difference_as_percent_of_the_mean_size": 11.8, "mean_absolute_difference_in_changes_between_members_as_percent_of_their_mean_size": 11.8}, "PBEsol against HSE06": {"on_each_member's_sign": {"agree": 2, "disagree": 0}, "on_each_pair's_order": {"agree": 1, "disagree": 0}, "mean_difference": -0.03, "mean_absolute_difference_as_percent_of_the_mean_size": 29.4, "mean_absolute_difference_in_changes_between_members_as_percent_of_their_mean_size": 29.4}}}]}